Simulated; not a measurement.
{"formula": "MgZnSeS", "space_group": "R3m", "property": "electric field gradients and quadrupole couplings", "method": {"name": "r²SCAN", "program": "dft", "known_error": "In our tests on 74 crystals, 83 quadrupole couplings of various elements lay typically 10% from the measured ones, and within 25% four times in five, though small ones can be far off."}, "notes": ["The gradients are for atoms at rest. Vzz is the tensor's principal value of largest size. A coupling is the size of eQVzz/h, for the isotope's tabulated quadrupole moment Q (Stone, IAEA, INDC(NDS)-0833, 2021).", "The remaining notes are on the crystal's structure and ground state.", "The gap in r²SCAN is typically 20 to 30% too narrow, by our tests."], "values": {"sites": {"Mg": {"Vzz_1e21_V_per_m2": 0.39, "asymmetry": 0.0, "isotope": "25Mg", "quadrupole_coupling_size_MHz": 1.89, "highest_NQR_line_MHz": 0.567}, "Zn": {"Vzz_1e21_V_per_m2": -0.85, "asymmetry": 0.0, "Vzz_axis": "along c (towards a neighbouring S)", "isotope": "67Zn", "quadrupole_coupling_size_MHz": 2.52, "highest_NQR_line_MHz": 0.756}, "Se": {"Vzz_1e21_V_per_m2": -7.14, "asymmetry": 0.0}, "S": {"Vzz_1e21_V_per_m2": 3.33, "asymmetry": 0.0, "isotope": "33S", "quadrupole_coupling_size_MHz": 5.59, "highest_NQR_line_MHz": 2.8}}}, "structure": {"cell": {"a": 4.011, "c": 19.619}, "sites": [["Mg", "3a", 0, 0, 0], ["Zn", "3a", 0, 0, 0.4923], ["Se", "3a", 0, 0, 0.8683], ["S", "3a", 0, 0, 0.3731]], "relaxed_in": "r²SCAN", "starting_structure": "a calculated one from the Alexandria database"}, "ground_state": {"method": "r²SCAN", "program": "dft", "energy_above_hull_meV_per_atom": 26, "magnetic_order": "none"}, "run_times": {"this_property": ["r²SCAN single point with electric field gradients (4 atoms, 500 k-points): 6 s on 4 vCPUs (AMD EPYC)."]}}